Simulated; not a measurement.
{"formula": "Tl3La2PuS6", "space_group": "C2/m", "property": "relaxed structure and formation energy", "method": {"name": "r²SCAN+rVV10", "program": "dft", "known_error": "On compounds of Pa to Cm in our tests, with or without rVV10, it missed over 50 measured formation enthalpies by 0.07 to 0.08 eV per atom and 147 volumes by 2.2% on average."}, "notes": ["A learned potential took the relaxation's first steps, and DFT finished it. No distortion of lower symmetry was looked for, except any that an order of spins or orbitals brings, so the crystal may be unstable against one.", "The values with spin–orbit coupling rest on a further run, with no atom moved and the spins started along c. All the others leave it out. With Pa to Cm we haven't tested the coupling's effect on the formation energy against measurement, and it can differ much between functionals and between programs.", "The hull is built from a list of measured and predicted phases of these elements, in the same method. Most of those were relaxed by a learned potential and then loosely by DFT, which in a few left the potential's cell as it was.", "In our tests the cohesive energies of Th to Cm missed by up to 1 eV per atom.", "Without spin–orbit coupling, which lowers free atoms of Tl, Pb, Bi and Po, the cohesive energy is too high.", "The density takes Pu's mass number as 244.", "A label such as Tl1 counts that element's sites, in the structure's order.", "Our list of phases has no other structure of this formula, so none was compared.", "A partly filled 5f shell has several states in r²SCAN, and a calculation can end in one that is up to 0.1 eV per atom above the lowest, with another gap and another ranking of the magnetic orders.", "The moments on plutonium are the spins alone, without the orbital moment, which opposes the spin and is usually as large or larger. The real moments on plutonium, and their order, may be quite different, or they may vanish. With five 5f electrons plutonium's real moment is about 1 μB at most, and with six it is zero, so a larger spin here doesn't mean a larger real moment.", "Plutonium has no stable isotope, so this crystal is radioactive.", "With spin–orbit coupling a gap in r²SCAN+rVV10 is usually too narrow, so it needn't be nearer the real one than the gap without.", "r²SCAN+rVV10 can choose the wrong magnetic order, or give one to a crystal that really has none."], "structure": {"cell": {"a": 7.298, "b": 12.599, "c": 7.747, "beta": 108.23}, "sites": [["Tl", "2a", 0, 0, 0], ["Tl", "4g", 0, 0.3326, 0], ["La", "4h", 0, 0.1665, 0.5], ["Pu", "2d", 0, 0.5, 0.5], ["S", "4i", 0.2442, 0, 0.7082], ["S", "8j", 0.231, 0.3377, 0.7053]], "relaxed_in": "r²SCAN+rVV10", "before_relaxation": {"source": "a calculated one from the Alexandria database", "space_group": "C2/m", "cell": {"a": 7.331, "b": 12.693, "c": 7.817, "beta": 108.21}, "sites": [["Tl", "2a", 0, 0, 0], ["Tl", "4g", 0, 0.3334, 0], ["La", "4h", 0, 0.1667, 0.5], ["Pu", "2d", 0, 0.5, 0.5], ["S", "4i", 0.2446, 0, 0.7039], ["S", "8j", 0.2288, 0.3384, 0.7011]]}}, "values": {"formation_energy_eV_per_atom": -1.662, "energy_above_hull_meV_per_atom": 9, "cohesive_energy_eV_per_atom": 4.8, "band_gap_eV": 0.97, "gap_is_direct": true, "least_direct_gap_eV": 0.97, "density_g_per_cm3": 6.52, "volume_Å3_per_atom": 28.19, "magnetic_order": "antiferromagnetic", "kind_of_order_is_decided_in_this_method": true, "net_moment_μB_per_formula_unit": 0.0, "formation_energy_with_spin_orbit_eV_per_atom": -1.618, "band_gap_with_spin_orbit_eV": 0.82, "dimensions_of_bonding": 3, "is_polar": false, "nearest_neighbours_Å": {"Pu–S": 2.81, "La–S": 2.89, "Tl–S": 3.23}, "neighbours": {"Tl1": "6 S (4 at 3.23 and 2 at 3.29 Å) [TlS₆ octahedron, angles 79 to 101°]", "Tl2": "6 S (2 at 3.23, 2 at 3.24 and 2 at 3.30 Å) [TlS₆ octahedron, angles 79 to 100°]", "La": "6 S (4 at 2.89 and 2 at 2.90 Å) [LaS₆ octahedron, angles 83 to 95°]", "Pu": "6 S (4 at 2.81 and 2 at 2.82 Å) [PuS₆ octahedron, angles 86 to 94°]", "S1": "1 Pu at 2.82 Å, 2 La at 2.90 Å and 3 Tl (2 at 3.23 and 1 at 3.29 Å)", "S2": "1 Pu at 2.81 Å, 2 La at 2.89 Å and 3 Tl (1 at 3.23, 1 at 3.24 and 1 at 3.30 Å)"}, "lowest_mixture_of_other_formulas": [{"formula": "TlLa5S8", "space_group": "I-4", "share_of_atoms": 0.467, "formation_energy_eV_per_atom": -2.313, "structure_is_from": "the Materials Project"}, {"formula": "Tl3PuS3", "space_group": "P2_1/m", "share_of_atoms": 0.467, "formation_energy_eV_per_atom": -1.05, "structure_is_from": "Alexandria"}, {"formula": "TlPuS2", "space_group": "R-3m", "share_of_atoms": 0.067, "formation_energy_eV_per_atom": -1.515, "structure_is_from": "Alexandria"}], "energy_above_that_mixture_meV_per_atom": 9}, "notes_on_the_results": {"notes": ["Through its 6 S, each Tl shares edges with 6 Tl, 4 La and 2 Pu, and corners with 4 La and 2 Pu. Through its 6 S, La shares edges with 6 Tl, 3 La and 3 Pu, and corners with 6 Tl. Through its 6 S, Pu shares edges with 6 Tl and 6 La, and corners with 6 Tl.", "The formation energy is relative to hcp Tl, double hcp La, distorted δ-Pu (not its usual form, antiferromagnetic in r²SCAN+rVV10, unlike the real metal) and orthorhombic S₈.", "Its gap is called direct or indirect in the zone of the magnetic cell, which is twice as large as the crystal's primitive cell and folds its bands. r²SCAN puts the filled 5f levels of plutonium too high and the empty ones too low, so the real gap may be much wider than r²SCAN's.", "Spin–orbit coupling changes the gap by at most a third, and on average narrows the direct gaps by under a third of the least one, so the bands are taken not to be inverted by it."]}, "run_times": {"relaxation_and_ground_state": ["The learned potential PET-OMat, first guess at the structure, which DFT may not use (12 atoms): 10 s on 4 vCPUs (AMD EPYC).", "r²SCAN+rVV10 single point (12 atoms, 30 k-points, spin-polarised): 2.6 min on 4 vCPUs (Intel Xeon).", "r²SCAN+rVV10 single point, 8 runs (spin-polarised): from 20 s to 87 s (both of those: 24 atoms, 32 k-points, light settings) on 16 vCPUs, summing to 5.5 min.", "r²SCAN+rVV10 relaxation, 3 runs (12 atoms, spin-polarised): from 1.7 min (63 k-points, 9 steps) to 2.6 min (180 k-points, 4 steps) on 16 vCPUs, summing to 6.1 min.", "r²SCAN+rVV10 relaxation, 2 runs (24 atoms, spin-polarised): 28 min (32 k-points, 5 steps) and 36 min (90 k-points, 2 steps) on 32 vCPUs (Intel Xeon).", "r²SCAN+rVV10 relaxation, with its SCF unconverged, 2 runs (24 atoms, spin-polarised): 7.8 min (32 k-points) and 21 min (90 k-points, 3 steps) on 16 vCPUs (Intel Xeon).", "r²SCAN+rVV10 single point with band energies, 3 runs (24 atoms, spin-polarised): from 81 s (24 k-points, bands at 11 k-points) to 23 min (90 k-points, bands at 155 k-points) on 16 vCPUs, summing to 46 min.", "r²SCAN+rVV10+SOC single point with band energies, 2 runs (24 atoms, 24 k-points): 12 min (bands at 11 k-points) and 2.1 h (with a search for the band edges over many further k-points) on 16 vCPUs (Intel Xeon).", "Together these used 94 vCPU-hours."]}}